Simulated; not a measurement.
{"series": "Capture at the (+2/+1) level of defects on a site of Ga in β-Ga₂O₃", "what_changes": "the atom that is put in", "about": "These values are gathered from the members' own records, and the series may have further members that aren't given here. A pair of members is compared in the methods that have both. The methods disagree on it if two put it in opposite orders, each by more than any stated margin, and it's otherwise too close to tell if one is within that margin. Signs are counted likewise. A percentage is null where the mean size is within the margin. Agreement between methods doesn't show that they're right.", "quantities": [{"quantity": "the level above the valence band, in eV", "methods_and_checks": ["DFT, in supercells of 120 to 224 sites, with the screened hybrid HSE06, r²SCAN with 1/ε∞ of exact exchange (DD-r²SCAN), the middle-range hybrid HISS and plain r²SCAN. Each has its own band edges and its own curves, along the line between the two charges' minima. A small v is a vacancy. HSE06's levels passed their lab check, missing 55 measured ones, mostly in Si, Ge and GaN, by 0.13 eV on average (10% of the gap), while HISS's and r²SCAN's failed it. HSE06's differences within a host missed by 0.14 eV, nearly their own mean size, its only three in oxides were about 0.4 eV too shallow, and no gate oxide or silicon nitride was checked."], "members": [{"member": "v_Ga", "note": "It lies on site 1 of Ga's 2 kinds (4 O at a mean 1.84 Å in the crystal). Its own record has further notes. It's outside the gap in r²SCAN. The search for starts, in HSE06 or r²SCAN, met a state well under its own lowest v_Ga(+2), at this charge or another, in which the host had rearranged further or another defect had formed. That state wasn't taken as a start."}, {"member": "Na_Ga", "note": "It lies on site 2 of Ga's 2 kinds (6 O at a mean 2.00 Å in the crystal). It's outside the gap in r²SCAN.", "HSE06": 0.55, "DD-r²SCAN": 1.3, "HISS": 1.08}, {"member": "As_Ga", "note": "It lies on site 1 of Ga's 2 kinds (4 O at a mean 1.84 Å in the crystal). +1 is never the stable charge.", "HSE06": 3.62, "DD-r²SCAN": 4.37, "HISS": 4.47, "r²SCAN": 2.56}, {"member": "Sr_Ga", "note": "It lies on site 2 of Ga's 2 kinds (6 O at a mean 2.00 Å in the crystal). Its own record has further notes. It's outside the gap in r²SCAN. The search for starts, in HSE06 or r²SCAN, met a state well under its own lowest Sr_Ga(+2), at this charge or another, in which the host had rearranged further or another defect had formed. That state wasn't taken as a start. The search for starts, in HSE06 or r²SCAN, met a state well under its own lowest Sr_Ga(+1), at this charge or another, in which the host had rearranged further or another defect had formed. That state wasn't taken as a start.", "HSE06": 0.38}, {"member": "Nb_Ga", "note": "It lies on site 2 of Ga's 2 kinds (6 O at a mean 2.00 Å in the crystal).", "HSE06": 3.06, "DD-r²SCAN": 3.61, "HISS": 3.48, "r²SCAN": 2.34}, {"member": "Mo_Ga", "note": "It lies on site 2 of Ga's 2 kinds (6 O at a mean 2.00 Å in the crystal).", "DD-r²SCAN": 2.51, "HISS": 2.38}, {"member": "Tc_Ga", "note": "It lies on site 2 of Ga's 2 kinds (6 O at a mean 2.00 Å in the crystal).", "HSE06": 0.86}, {"member": "Rh_Ga", "note": "It lies on site 2 of Ga's 2 kinds (6 O at a mean 2.00 Å in the crystal). It's outside the gap in r²SCAN.", "HISS": 0.5, "r²SCAN": -0.07}, {"member": "Ag_Ga", "note": "It lies on site 2 of Ga's 2 kinds (6 O at a mean 2.00 Å in the crystal). Its own record has further notes. It's outside the gap in r²SCAN.", "HISS": 0.65}, {"member": "Sb_Ga", "note": "It lies on site 2 of Ga's 2 kinds (6 O at a mean 2.00 Å in the crystal). +1 is never the stable charge.", "HSE06": 3.76, "DD-r²SCAN": 4.63, "HISS": 4.66, "r²SCAN": 2.8}, {"member": "Ta_Ga", "note": "It lies on site 2 of Ga's 2 kinds (6 O at a mean 2.00 Å in the crystal). It's outside the gap in r²SCAN.", "HSE06": 3.86, "DD-r²SCAN": 4.46, "HISS": 4.4, "r²SCAN": 3.05}, {"member": "W_Ga", "note": "It lies on site 2 of Ga's 2 kinds (6 O at a mean 2.00 Å in the crystal). Its own record has further notes.", "HSE06": 2.99, "DD-r²SCAN": 3.51, "HISS": 3.44, "r²SCAN": 2.27}, {"member": "Re_Ga", "note": "It lies on site 2 of Ga's 2 kinds (6 O at a mean 2.00 Å in the crystal). Its own record has further notes.", "HSE06": 1.79, "DD-r²SCAN": 2.24, "HISS": 2.18}, {"member": "Os_Ga", "note": "It lies on site 2 of Ga's 2 kinds (6 O at a mean 2.00 Å in the crystal).", "HSE06": 1.88, "DD-r²SCAN": 2.51, "HISS": 2.33}, {"member": "Ir_Ga", "note": "It lies on site 2 of Ga's 2 kinds (6 O at a mean 2.00 Å in the crystal).", "HSE06": 1.07, "DD-r²SCAN": 1.62, "HISS": 1.42, "r²SCAN": 0.5}, {"member": "Au_Ga", "note": "It lies on site 2 of Ga's 2 kinds (6 O at a mean 2.00 Å in the crystal).", "HSE06": 1.39, "DD-r²SCAN": 1.9, "HISS": 1.86, "r²SCAN": 0.67}, {"member": "Bi_Ga", "note": "It lies on site 2 of Ga's 2 kinds (6 O at a mean 2.00 Å in the crystal).", "HSE06": 2.03, "DD-r²SCAN": 2.72, "HISS": 2.73, "r²SCAN": 1.11}]}, {"quantity": "the mean of the two charges' relaxation energies, in eV"}, {"quantity": "the classical barrier to capturing an electron, in eV, where the level is in the gap and the curves give one under 2.5", "methods_and_checks": ["DFT, in supercells of 120 to 224 sites, with the screened hybrid HSE06, r²SCAN with 1/ε∞ of exact exchange (DD-r²SCAN), the middle-range hybrid HISS and plain r²SCAN. Each has its own band edges and its own curves, along the line between the two charges' minima. A small v is a vacancy. These missed their lab check: half of 16 in HSE06 were 0.12 to 2.3 eV where the measured activation energy is under 0.09, so a high one doesn't show that the real capture is slow."], "members": [{"member": "v_Ga", "note": "It lies on site 1 of Ga's 2 kinds (4 O at a mean 1.84 Å in the crystal). Its own record has further notes. HSE06's, DD-r²SCAN's and HISS's rest on an extended curve."}, {"member": "Na_Ga", "note": "It lies on site 2 of Ga's 2 kinds (6 O at a mean 2.00 Å in the crystal). HSE06's, DD-r²SCAN's and HISS's rest on an extended curve."}, {"member": "As_Ga", "note": "It lies on site 1 of Ga's 2 kinds (4 O at a mean 1.84 Å in the crystal). +1 is never the stable charge. HSE06's, DD-r²SCAN's, HISS's and r²SCAN's rest on an extended curve."}, {"member": "Sr_Ga", "note": "It lies on site 2 of Ga's 2 kinds (6 O at a mean 2.00 Å in the crystal). Its own record has further notes. HSE06's is 0.6 to 1.7, by whether the extension is straight or follows the carrier's eigenvalue, whose 0.6 is usually the nearer. In HSE06 Sr_Ga(+1) changes its electronic state on the way to the conduction band, probably as its remaining hole hops to the carrier's atom."}, {"member": "Nb_Ga", "note": "It lies on site 2 of Ga's 2 kinds (6 O at a mean 2.00 Å in the crystal). HSE06's and r²SCAN's rest on an extended curve.", "HSE06": 0.0, "r²SCAN": 0.02}, {"member": "Mo_Ga", "note": "It lies on site 2 of Ga's 2 kinds (6 O at a mean 2.00 Å in the crystal). HSE06's, DD-r²SCAN's, HISS's and r²SCAN's rest on an extended curve."}, {"member": "Tc_Ga", "note": "It lies on site 2 of Ga's 2 kinds (6 O at a mean 2.00 Å in the crystal)."}, {"member": "Rh_Ga", "note": "It lies on site 2 of Ga's 2 kinds (6 O at a mean 2.00 Å in the crystal). HSE06's is over 2.5."}, {"member": "Ag_Ga", "note": "It lies on site 2 of Ga's 2 kinds (6 O at a mean 2.00 Å in the crystal). Its own record has further notes. HSE06's is over 2.5."}, {"member": "Sb_Ga", "note": "It lies on site 2 of Ga's 2 kinds (6 O at a mean 2.00 Å in the crystal). +1 is never the stable charge. HSE06's, DD-r²SCAN's, HISS's and r²SCAN's rest on an extended curve.", "HSE06": 0.08, "DD-r²SCAN": 0.02, "HISS": 0.08}, {"member": "Ta_Ga", "note": "It lies on site 2 of Ga's 2 kinds (6 O at a mean 2.00 Å in the crystal). HSE06's rests on an extended curve.", "DD-r²SCAN": 0.0}, {"member": "W_Ga", "note": "It lies on site 2 of Ga's 2 kinds (6 O at a mean 2.00 Å in the crystal). Its own record has further notes. HSE06's, DD-r²SCAN's, HISS's and r²SCAN's rest on an extended curve."}, {"member": "Re_Ga", "note": "It lies on site 2 of Ga's 2 kinds (6 O at a mean 2.00 Å in the crystal). Its own record has further notes. r²SCAN's rests on an extended curve."}, {"member": "Os_Ga", "note": "It lies on site 2 of Ga's 2 kinds (6 O at a mean 2.00 Å in the crystal). DD-r²SCAN's, HISS's and r²SCAN's rest on an extended curve."}, {"member": "Ir_Ga", "note": "It lies on site 2 of Ga's 2 kinds (6 O at a mean 2.00 Å in the crystal)."}, {"member": "Au_Ga", "note": "It lies on site 2 of Ga's 2 kinds (6 O at a mean 2.00 Å in the crystal). HSE06's, DD-r²SCAN's, HISS's and r²SCAN's rest on an extended curve."}, {"member": "Bi_Ga", "note": "It lies on site 2 of Ga's 2 kinds (6 O at a mean 2.00 Å in the crystal). HSE06's, DD-r²SCAN's, HISS's and r²SCAN's rest on an extended curve."}]}, {"quantity": "the classical barrier to capturing a hole, in eV, where the level is in the gap and the curves give one under 2.5", "methods_and_checks": ["DFT, in supercells of 120 to 224 sites, with the screened hybrid HSE06, r²SCAN with 1/ε∞ of exact exchange (DD-r²SCAN), the middle-range hybrid HISS and plain r²SCAN. Each has its own band edges and its own curves, along the line between the two charges' minima. A small v is a vacancy. These missed their lab check: half of 16 in HSE06 were 0.12 to 2.3 eV where the measured activation energy is under 0.09, so a high one doesn't show that the real capture is slow."], "members": [{"member": "v_Ga", "note": "It lies on site 1 of Ga's 2 kinds (4 O at a mean 1.84 Å in the crystal). Its own record has further notes."}, {"member": "Na_Ga", "note": "It lies on site 2 of Ga's 2 kinds (6 O at a mean 2.00 Å in the crystal). DD-r²SCAN's rests on an extended curve.", "HSE06": 0.06, "DD-r²SCAN": 0.0}, {"member": "As_Ga", "note": "It lies on site 1 of Ga's 2 kinds (4 O at a mean 1.84 Å in the crystal). +1 is never the stable charge.", "r²SCAN": 0.08}, {"member": "Sr_Ga", "note": "It lies on site 2 of Ga's 2 kinds (6 O at a mean 2.00 Å in the crystal). Its own record has further notes."}, {"member": "Nb_Ga", "note": "It lies on site 2 of Ga's 2 kinds (6 O at a mean 2.00 Å in the crystal)."}, {"member": "Mo_Ga", "note": "It lies on site 2 of Ga's 2 kinds (6 O at a mean 2.00 Å in the crystal).", "r²SCAN": 0.08}, {"member": "Tc_Ga", "note": "It lies on site 2 of Ga's 2 kinds (6 O at a mean 2.00 Å in the crystal). DD-r²SCAN's and HISS's rest on an extended curve.", "HSE06": 0.0, "DD-r²SCAN": 0.02, "HISS": 0.0, "r²SCAN": 0.07}, {"member": "Rh_Ga", "note": "It lies on site 2 of Ga's 2 kinds (6 O at a mean 2.00 Å in the crystal).", "DD-r²SCAN": 0.0, "HISS": 0.03}, {"member": "Ag_Ga", "note": "It lies on site 2 of Ga's 2 kinds (6 O at a mean 2.00 Å in the crystal). Its own record has further notes.", "HSE06": 0.09}, {"member": "Sb_Ga", "note": "It lies on site 2 of Ga's 2 kinds (6 O at a mean 2.00 Å in the crystal). +1 is never the stable charge."}, {"member": "Ta_Ga", "note": "It lies on site 2 of Ga's 2 kinds (6 O at a mean 2.00 Å in the crystal)."}, {"member": "W_Ga", "note": "It lies on site 2 of Ga's 2 kinds (6 O at a mean 2.00 Å in the crystal). Its own record has further notes. HSE06's, DD-r²SCAN's and HISS's rest on an extended curve."}, {"member": "Re_Ga", "note": "It lies on site 2 of Ga's 2 kinds (6 O at a mean 2.00 Å in the crystal). Its own record has further notes. HSE06's, DD-r²SCAN's, HISS's and r²SCAN's rest on an extended curve.", "r²SCAN": 0.02}, {"member": "Os_Ga", "note": "It lies on site 2 of Ga's 2 kinds (6 O at a mean 2.00 Å in the crystal).", "r²SCAN": 0.06}, {"member": "Ir_Ga", "note": "It lies on site 2 of Ga's 2 kinds (6 O at a mean 2.00 Å in the crystal).", "HSE06": 0.03}, {"member": "Au_Ga", "note": "It lies on site 2 of Ga's 2 kinds (6 O at a mean 2.00 Å in the crystal).", "HSE06": 0.0, "DD-r²SCAN": 0.06, "HISS": 0.03, "r²SCAN": 0.04}, {"member": "Bi_Ga", "note": "It lies on site 2 of Ga's 2 kinds (6 O at a mean 2.00 Å in the crystal).", "r²SCAN": 0.0}]}]}